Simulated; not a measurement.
{"title": "Selective deposition: H₂ [hydrogen] on what Mo(CO)₆ [hexacarbonylmolybdenum] leaves on amorphous Si₃N₄ with 4.3 NH₂ and 4.3 NH per nm²", "notation": "A star marks what is bound to the surface. CO is carbonyl. Where an atom is called the face's, it may be the fragment's.", "series": [{"series": "Selective deposition: H₂ [hydrogen] on what Mo(CO)₆ [hexacarbonylmolybdenum] leaves on each surface", "what_changes": "the surface"}, {"series": "Selective deposition: H₂ [hydrogen] on what each precursor leaves on amorphous Si₃N₄ with 4.3 NH₂ and 4.3 NH per nm²", "what_changes": "the precursor"}, {"series": "Selective deposition: each co-reactant on what Mo(CO)₆ [hexacarbonylmolybdenum] leaves on amorphous Si₃N₄ with 4.3 NH₂ and 4.3 NH per nm²", "what_changes": "the co-reactant"}], "method": {"slab": "The slab was cut from a glass that learned NEP potentials quenched from the melt, and that r²SCAN+rVV10 relaxed to zero stress. Its lower part is held, and the cut bonds there are capped with H. The learned PET-MAD-S 1.6 annealed both the glass and the slab's top, and r²SCAN+rVV10 then chose among several forms. It carries the product of the fastest first reaction that was found, Mo(CO)₆ → Mo(CO)₅* + CO. For this record DFT relaxed all but the 39 held atoms of the slab's 116 (MoSi₃₁C₅H₂₈N₄₆O₅), in a periodic cell of 10.73 by 10.87 Å at 87° (1.16 nm²) that is 27.5 Å high.", "dft": "Plane-wave PAW DFT, with a cutoff of 540 eV (around which the plane waves fade out), the Γ point alone, Gaussian smearing of 0.01 eV and a dipole correction. Each gas is one molecule in a box, at the same cutoff. Structures were converged on r²SCAN+rVV10's own forces, to 0.03 eV/Å unless a doubt says otherwise, by our optimiser, in which a learned potential only chooses the next point. Each energy is then a single point with a search for lower electronic states, magnetic ones included. The values in HSE06-D3(BJ), optB88-vdW, rev-vdW-DF2 and ωB97M-V are such single points on r²SCAN+rVV10's structures, and not those methods' own minima or saddles.", "search_for_poses": "The bound state is the lowest unreacted one that the searches for reactions met, so only places near the reacting sites were tried.", "search_for_reactions": "The sorts of reaction were chosen by rule, from the molecule's groups and the face's sites. Each was searched with the potential PET-MAD (PET-MAD-S 1.6, learned from r²SCAN without spin), with D3(BJ) added, from many docked starts at a few sites of each kind, by climbing from half-made bonds and by driving them. A second search with a learned potential proposed further paths. DFT followed the likeliest paths of the likeliest sorts, going by their tops and by how firmly their products are held. A product is its own path's, and a lower one may lie at another site. A saddle has a negative curvature in DFT, and was followed down on both sides. No barrier was searched for between the gas, the bound state and a path's own start. A lower path, or another reaction altogether, may exist.", "warnings": "The optimiser's points go through the program's interface for dynamics, which can warn of a trajectory's energy whenever the search jumps to an unrelated structure. A real change of electronic state at a given structure shows against its single point, and is then listed as a doubt.", "states": "All of these are r²SCAN+rVV10's, unless a key names another method. An atom's number is its place in the cell, and a bonded neighbour is any atom within about 1.3 times the sum of the covalent radii, which at a saddle can be a mere contact. Energies count from the surface before the step, with any arriving gas far away. An imaginary wavenumber is from DFT's curvature along a direction that the optimiser's model gave, so its size is a lower limit. A slab's gap and edges are those of the whole thin slab at its k-points, surface states and underside included, so they aren't the material's own. Where a molecule has no bound empty level, its LUMO is a state of its box. The dipole is the whole cell's, and is positive where its positive end is on top. Lists of vibrations hold the other atoms still, and so can give a smaller imaginary one. Positions are those of the molecule and the atoms that hold it, with the vacuum along +z."}, "known_errors": ["This method's transition states missed our check against measurements: r²SCAN+rVV10 put 18 of 19, mostly of small molecules on silicon and metals, lower against the gas than experiments do, and was off by 0.38 eV on average (76% of their mean size, or 3.7 decades in a rate at 250 °C), and rev-vdW-DF2 by 0.30 eV (59%). A second check judged r²SCAN+rVV10's mean errors by pass marks that we fixed beforehand. Its measurements are mostly of small molecules, and its desorptions mostly of weakly bound ones, near 200 K. The 55 free-energy barriers to desorption from metals were 22% off, mostly too high, which passes, but is no better than guessing one value for all (rev-vdW-DF2 was 30% off, mostly too low, and misses). Without Au and Ag r²SCAN+rVV10's error is 32%, which would miss. The 31 on bare oxides and graphite were 18% off, which passes (rev-vdW-DF2 was 29% off, and misses). The 20 prefactors of desorption were 1.5 decades off, mostly too high, which only just passes, but is no better than guessing one value for all. The 16 free-energy barriers to a first reaction on metals were 26% off, mostly too low, which misses (rev-vdW-DF2 was 26% off, mostly too low, and misses). The 14 free-energy barriers to a layer's decomposition on metals were 51% off, mostly too high, which misses, and is no better than guessing one value for all (rev-vdW-DF2 was 50% off, and misses). The worst was four times too high, in a perfect layer that left its fragments no free site, and 3 more layers gave no value. The 10 chances that a precursor reacts at a collision were 4.2 decades off, too high in 8, which misses, and is no better than guessing one value for all (rev-vdW-DF2 was 4.0 decades off, too high in 8, and misses). About half of those references are our estimates from the dose that saturates a face, whereas the calculation is for its best site. The 12 chances that H₂ or CH₄ reacts at a collision with a metal were 1.6 decades off, too high in 12, which passes (rev-vdW-DF2 was 1.0 decades off, too high in 10, and passes). The 43 full layers' densities were 27% off, which misses. On metals the outcome was right for 42 of 43 molecules that react on heating, and 18 of 27 that leave whole, which misses. Another 5 of its slowest cases hadn't ended. No rate was checked for a precursor of Mo, Ru or Hf, on a native oxide, or for any precursor on a layer.", "In r²SCAN+rVV10, 39 bound states moved by 0.02 eV on average (1% of the binding), and by 0.2 eV at most. The tops of 34 fastest reactions moved by 0.11 eV (11% of the barrier): four were lower by 0.1 to 0.5 eV, and three were higher, the worst by 0.8 and 1.2 eV. Once a slower reaction's top fell by 0.5 eV, which made it the fastest. Both searches share their potentials and their rules for sites, so they can miss the same path.", "Outside the rates, energies are electronic ones, extrapolated to no smearing, with no zero-point, thermal or entropy terms and no spin–orbit coupling. They hold for this slab and coverage, and the slab's size wasn't varied for this case.", "The face is one ideal slab, without steps, defects or impurities other than any that its description names, and it carries one such molecule in each cell.", "These are calculated steps on ideal slabs, and no forecast of whether or where a film grows, even where the methods agree. A rule that we built on such steps called 22 of 50 published cases of selective deposition rightly (44%), where always saying “no selectivity” gets 25.", "The Si₃N₄ slab isn't in its lowest form. The values here count from the slab as it was prepared, unless they say otherwise."], "doubts": ["This is one patch of 1.2 nm² of one glass, whose sites differ from each other and from other patches'. Its top has tetrahedra that share an edge, which may be unusually reactive.", "Some of these results are doubtful; see the notes after them."], "binding": {"value": {"quantity": "adsorption energy, which is negative where it binds. With its sign turned it's the barrier to desorption, if none lies in the way of adsorption", "eV": {"r²SCAN+rVV10": -0.1, "HSE06-D3(BJ)": -0.12, "optB88-vdW": -0.14, "rev-vdW-DF2": -0.1, "ωB97M-V": -0.12}, "agreement": "The slab's 5 methods with dispersion agree on the sign, and span 0.04 eV, about a value near zero."}, "held_by": "no bond or hydrogen bond, going by distances", "shortest_distances_Å": {"its H to the face's Si": 3.17}, "states": {"the surface alone": {"bonded_neighbours_Å": {"N57": "Si52 1.75, Si42 1.75, Si69 1.77", "Si69": "N50 1.73, N70 1.73, N72 1.74, N57 1.77, Si59 2.41"}, "bader_charges_e": {"N57": -2.38, "Si69": 3.18}, "gap_eV": {"r²SCAN+rVV10": 2.89, "HSE06-D3(BJ)": 3.65}, "band_edges_from_the_vacuum_eV": {"r²SCAN+rVV10": {"highest_filled": -5.89, "lowest_empty": -3.0}, "HSE06-D3(BJ)": {"highest_filled": -6.3, "lowest_empty": -2.64}}, "dipole_e_Å": -0.42}, "the free molecule": {"bonded_neighbours_Å": {"H117": "H118 0.74", "H118": "H117 0.74"}, "bader_charges_e": {"H117": 0.0, "H118": 0.0}, "homo_lumo_gap_eV": {"r²SCAN+rVV10": 10.91, "HSE06-D3(BJ)": 11.49}}, "the bound molecule": {"bonded_neighbours_Å": {"N57": "Si52 1.75, Si42 1.75, Si69 1.78", "Si69": "N50 1.73, N70 1.73, N72 1.74, N57 1.78, Si59 2.41", "H117": "H118 0.75", "H118": "H117 0.75"}, "bader_charges_e": {"N57": -2.38, "Si69": 3.18, "H117": 0.0, "H118": -0.01, "sum over the atoms from the gas": 0.0}, "gap_eV": {"r²SCAN+rVV10": 2.89, "HSE06-D3(BJ)": 3.65}, "dipole_e_Å": -0.42}}, "vibrations": {"method": "r²SCAN+rVV10, harmonic, with imaginary wavenumbers written as negative", "moving_atoms": "H2", "zero_point_energy_less_the_reactants_eV": 0.06, "wavenumbers_per_cm": [4362, 316, 260, 175, 130, 82]}, "positions_Å": "Si42 1.37 -3.79 11.11; N50 0.37 -1.18 11.60; Si52 4.11 -2.91 11.61; N57 2.44 -2.86 12.14; Si59 -0.69 -2.28 12.43; Si69 1.55 -1.49 12.83; N70 2.35 -0.03 13.30; N72 0.26 -2.02 13.87; H117 3.08 -3.34 15.58; H118 3.03 -3.43 14.84"}, "reactions": [{"sort": "displacement of the whole fragment from the face", "equation": "Mo(CO)₅* + H₂ → Mo(CO)₅(H₂), which leaves the face", "reacting_bonds": {"where_the_path's_search_began": "at the grafted Mo", "bonds_to_form": ["Mo106–H118"], "bonds_to_break": ["Mo106–N103"], "pairs_that_the_search_drew_together": ["Mo106–H117"], "bonds_free_to_break_or_stay": ["H117–H118"]}, "outcome": "One saddle was found on the path.", "values": [{"quantity": "barrier, from the bound molecule to the highest saddle", "eV": {"r²SCAN+rVV10": 0.98, "HSE06-D3(BJ)": 1.02, "optB88-vdW": 1.03, "rev-vdW-DF2": 1.01, "ωB97M-V": 0.99}, "agreement": "The slab's 5 methods with dispersion span 0.05 eV, or 5% of r²SCAN+rVV10's value."}, {"quantity": "energy of the highest saddle, from the reactants apart", "eV": {"r²SCAN+rVV10": 0.89, "HSE06-D3(BJ)": 0.9, "optB88-vdW": 0.9, "rev-vdW-DF2": 0.91, "ωB97M-V": 0.88}, "agreement": "The slab's 5 methods with dispersion agree on the sign, and span 0.03 eV, or 3% of r²SCAN+rVV10's value."}, {"quantity": "reaction energy with all the products on the surface, from the reactants apart", "eV": {"r²SCAN+rVV10": 0.51, "HSE06-D3(BJ)": 0.5, "optB88-vdW": 0.53, "rev-vdW-DF2": 0.5, "ωB97M-V": 0.4}, "agreement": "The slab's 5 methods with dispersion agree on the sign, and span 0.13 eV, or 25% of r²SCAN+rVV10's value."}, {"quantity": "reaction energy with the by-product in the gas, from the reactants apart", "eV": {"r²SCAN+rVV10": 1.17, "HSE06-D3(BJ)": 1.27, "optB88-vdW": 1.29, "rev-vdW-DF2": 1.09, "ωB97M-V": 1.07}, "agreement": "The slab's 5 methods with dispersion agree on the sign, and span 0.22 eV, or 19% of r²SCAN+rVV10's value."}, {"quantity": "desorption energy of the by-product, which includes the surface's relaxation afterwards, with no barrier searched for", "eV": {"r²SCAN+rVV10": 0.66, "HSE06-D3(BJ)": 0.78, "optB88-vdW": 0.76, "rev-vdW-DF2": 0.58, "ωB97M-V": 0.67}, "agreement": "The slab's 5 methods with dispersion agree on the sign, and span 0.20 eV, or 30% of r²SCAN+rVV10's value."}], "notes": ["HSE06-D3(BJ)'s values are less sure, since the program warned of the path's end and the leaving gas (dispersion reference change)."], "states": [{"state": "the path's start", "is": "a minimum", "energy_eV": -0.09, "lengths_Å": {"Mo106–H118": 5.15, "Mo106–N103": 2.37, "Mo106–H117": 4.78, "H117–H118": 0.75}, "bonded_neighbours_Å": {"N103": "H104 1.02, H105 1.02, Si71 1.77, Mo106 2.37", "Mo106": "C115 1.97, C109 2.02, C113 2.03, C107 2.05, C111 2.06, N103 2.37", "H117": "H118 0.75", "H118": "H117 0.75"}, "bader_charges_e": {"N103": -1.53, "Mo106": 1.47, "H117": 0.01, "H118": -0.01, "sum over the atoms from the gas": 0.0}, "gap_eV": {"r²SCAN+rVV10": 2.89, "HSE06-D3(BJ)": 3.65}, "dipole_e_Å": -0.43}, {"state": "the saddle", "is": "a saddle", "energy_eV": 0.89, "lengths_Å": {"Mo106–H118": 2.56, "Mo106–N103": 3.15, "Mo106–H117": 2.47, "H117–H118": 0.76}, "angles_deg": {"N103–Mo106–H118": 52, "H117–H118–Mo106": 74}, "imaginary_wavenumber_per_cm": 100, "bonded_neighbours_Å": {"N103": "H104 1.01, H105 1.02, Si71 1.74", "Mo106": "C115 1.93, C109 2.03, C113 2.04, C107 2.05, C111 2.06", "H117": "H118 0.76", "H118": "H117 0.76"}, "bader_charges_e": {"N103": -1.54, "Mo106": 1.43, "H117": -0.06, "H118": 0.05}, "gap_eV": {"r²SCAN+rVV10": 2.3, "HSE06-D3(BJ)": 3.27}, "dipole_e_Å": -0.18}, {"state": "the path's end", "is": "a minimum", "energy_eV": 0.51, "lengths_Å": {"Mo106–H118": 2.01, "Mo106–N103": 3.94, "Mo106–H117": 1.93, "H117–H118": 0.8}, "bonded_neighbours_Å": {"N103": "H104 1.01, H105 1.01, Si71 1.72", "Mo106": "H117 1.93, H118 2.01, C115 1.99, C113 2.03, C109 2.04, C111 2.05, C107 2.06", "H117": "H118 0.80, Mo106 1.93", "H118": "H117 0.80, Mo106 2.01"}, "bader_charges_e": {"N103": -1.56, "Mo106": 1.39, "H117": -0.09, "H118": 0.06}, "gap_eV": {"r²SCAN+rVV10": 2.43, "HSE06-D3(BJ)": 3.43}, "dipole_e_Å": -0.05}, {"state": "the surface after the step", "is": "a minimum", "bonded_neighbours_Å": {"N103": "H105 1.01, H104 1.01, Si71 1.71"}, "bader_charges_e": {"N103": -1.57}, "gap_eV": {"r²SCAN+rVV10": 3.77, "HSE06-D3(BJ)": 4.42}, "band_edges_from_the_vacuum_eV": {"r²SCAN+rVV10": {"highest_filled": -4.61, "lowest_empty": -0.84}, "HSE06-D3(BJ)": {"highest_filled": -5.24, "lowest_empty": -0.82}}, "dipole_e_Å": 0.43}, {"state": "the leaving gas", "is": "a molecule of MoC₅H₂O₅", "lengths_Å": {"Mo106–H118": 1.95, "Mo106–H117": 1.95, "H117–H118": 0.8}, "bonded_neighbours_Å": {"Mo106": "H118 1.95, H117 1.95, C115 1.99, C113 2.05, C107 2.05, C111 2.05, C109 2.05", "H117": "H118 0.80, Mo106 1.95", "H118": "H117 0.80, Mo106 1.95"}, "bader_charges_e": {"Mo106": 1.36, "H117": -0.02, "H118": -0.02}, "homo_lumo_gap_eV": {"r²SCAN+rVV10": 3.45, "HSE06-D3(BJ)": 4.19}}], "vibrations_at_its_top": {"method": "r²SCAN+rVV10, harmonic, with imaginary wavenumbers written as negative", "moving_atoms": "C5H5MoNO5", "zero_point_energy_less_the_reactants_eV": 0.07, "wavenumbers_per_cm": [4161, 3573, 3465, 3433, 2120, 2040, 1997, 1981, 1967, 1557, 1167, 895, 705, 652, 643, 641, 629, 616, 605, 570, 554, 545, 516, 502, 484, 456, 430, 422, 418, 390, 387, 371, 365, 341, 291, 243, 184, 119, 102, 94, 90, 81, 75, 64, 63, 48, 40, 33, 22, 18, -188]}, "positions_Å": {"the saddle": "Si71 1.30 1.40 13.25; N103 0.97 1.78 14.91; H104 0.22 1.24 15.34; H105 0.81 2.77 15.07; Mo106 3.23 1.27 17.04; C107 1.70 2.22 18.03; O108 0.86 2.78 18.57; C109 3.54 2.99 16.03; O110 3.81 4.04 15.62; C111 3.15 -0.28 18.40; O112 3.21 -1.06 19.23; C113 4.72 0.31 16.04; O114 5.59 -0.22 15.51; C115 4.54 2.01 18.26; O116 5.32 2.45 18.98; H117 1.80 -0.60 16.31; H118 2.02 -0.47 15.60", "the surface after the step": "Si71 1.30 1.40 13.28; N103 1.02 1.73 14.93; H104 0.72 0.96 15.51; H105 0.61 2.60 15.21"}}, {"sort": "displacement of the fragment's CO", "equation": "Mo(CO)₅* + H₂ → Mo(CO)₄(H₂)* + CO", "reacting_bonds": {"where_the_path's_search_began": "at the grafted Mo", "bonds_to_form": ["Mo106–H118"], "bonds_to_break": ["Mo106–C111"], "pairs_that_the_search_drew_together": ["Mo106–H117"], "bonds_free_to_break_or_stay": ["H117–H118"]}, "outcome": "One saddle was found on the path.", "values": [{"quantity": "barrier, from the bound molecule to the highest saddle", "eV": {"r²SCAN+rVV10": 1.41, "HSE06-D3(BJ)": 1.37, "optB88-vdW": 1.44, "rev-vdW-DF2": 1.47, "ωB97M-V": 1.23}, "agreement": "The slab's 5 methods with dispersion span 0.24 eV, or 17% of r²SCAN+rVV10's value."}, {"quantity": "energy of the highest saddle, from the reactants apart", "eV": {"r²SCAN+rVV10": 1.32, "HSE06-D3(BJ)": 1.25, "optB88-vdW": 1.3, "rev-vdW-DF2": 1.37, "ωB97M-V": 1.12}, "agreement": "The slab's 5 methods with dispersion agree on the sign, and span 0.25 eV, or 19% of r²SCAN+rVV10's value."}, {"quantity": "reaction energy with all the products on the surface, from the reactants apart", "eV": {"r²SCAN+rVV10": 0.86, "HSE06-D3(BJ)": 0.74, "optB88-vdW": 0.85, "rev-vdW-DF2": 0.9, "ωB97M-V": 0.57}, "agreement": "The slab's 5 methods with dispersion agree on the sign, and span 0.33 eV, or 38% of r²SCAN+rVV10's value."}, {"quantity": "reaction energy with the by-product in the gas, from the reactants apart", "eV": {"r²SCAN+rVV10": 1.09, "HSE06-D3(BJ)": 1.0, "optB88-vdW": 1.14, "rev-vdW-DF2": 1.11, "ωB97M-V": 0.81}, "agreement": "The slab's 5 methods with dispersion agree on the sign, and span 0.33 eV, or 30% of r²SCAN+rVV10's value."}, {"quantity": "desorption energy of the by-product, which includes the surface's relaxation afterwards, with no barrier searched for", "eV": {"r²SCAN+rVV10": 0.23, "HSE06-D3(BJ)": 0.26, "optB88-vdW": 0.28, "rev-vdW-DF2": 0.21, "ωB97M-V": 0.24}, "agreement": "The slab's 5 methods with dispersion agree on the sign, and span 0.07 eV, or 30% of r²SCAN+rVV10's value."}], "notes": ["HSE06-D3(BJ)'s values are less sure, since the program warned of the path's end and the surface after the step (dispersion reference change)."], "states": [{"state": "the saddle", "is": "a saddle", "energy_eV": 1.32, "lengths_Å": {"Mo106–H118": 2.67, "Mo106–C111": 3.23, "Mo106–H117": 2.94, "H117–H118": 0.75}, "angles_deg": {"C111–Mo106–H118": 66, "H117–H118–Mo106": 105}, "imaginary_wavenumber_per_cm": 153, "bonded_neighbours_Å": {"Mo106": "C109 1.89, C115 1.96, C113 2.03, C107 2.04, N103 2.34", "C111": "O112 1.13", "H117": "H118 0.75", "H118": "H117 0.75"}, "bader_charges_e": {"Mo106": 1.41, "C111": 1.17, "H117": 0.0, "H118": 0.0}, "gap_eV": {"r²SCAN+rVV10": 2.4, "HSE06-D3(BJ)": 3.18}, "dipole_e_Å": -0.27}, {"state": "the path's end", "is": "a minimum", "energy_eV": 0.86, "lengths_Å": {"Mo106–H118": 2.0, "Mo106–C111": 5.17, "Mo106–H117": 2.0, "H117–H118": 0.79}, "bonded_neighbours_Å": {"Mo106": "C109 1.94, C115 1.96, C113 2.03, C107 2.04, H118 2.00, H117 2.00, N103 2.36", "C111": "O112 1.13", "H117": "H118 0.79, Mo106 2.00", "H118": "H117 0.79, Mo106 2.00"}, "bader_charges_e": {"Mo106": 1.39, "C111": 1.2, "H117": -0.01, "H118": -0.02}, "gap_eV": {"r²SCAN+rVV10": 3.09, "HSE06-D3(BJ)": 3.86}, "dipole_e_Å": -0.33}, {"state": "the surface after the step", "is": "a minimum", "lengths_Å": {"Mo106–H118": 2.0, "Mo106–H117": 2.0, "H117–H118": 0.79}, "bonded_neighbours_Å": {"Mo106": "C109 1.94, C115 1.96, C113 2.03, C107 2.04, H117 2.00, H118 2.00, N103 2.36", "H117": "H118 0.79, Mo106 2.00", "H118": "H117 0.79, Mo106 2.00"}, "bader_charges_e": {"Mo106": 1.39, "H117": -0.01, "H118": -0.02}, "gap_eV": {"r²SCAN+rVV10": 3.11, "HSE06-D3(BJ)": 3.86}, "band_edges_from_the_vacuum_eV": {"r²SCAN+rVV10": {"highest_filled": -5.77, "lowest_empty": -2.66}, "HSE06-D3(BJ)": {"highest_filled": -6.16, "lowest_empty": -2.3}}, "dipole_e_Å": -0.34}]}], "rates": {"about": "Rates are by transition-state theory, from each named method's energies on r²SCAN+rVV10's structures, with a value for each temperature. The spread is the range of the methods' logarithms. rev-vdW-DF2 and optB88-vdW are close kin, so their agreement shows little. Gases are ideal, with their translation, rigid rotation, symmetry number and spin. Calculated vibrations are r²SCAN+rVV10's harmonic ones, of the whole molecule and of the surface's light atoms that it engages. A small imaginary one counts as real, and any under 50 cm⁻¹ is raised to that. Every site is taken to cover 0.2 nm², to match the calculated one, to ignore its neighbours and to trap each molecule that strikes it while it's empty. Desorption follows from that by detailed balance. “At once” marks a constant over kT/h, about 10¹³ s⁻¹, where this theory fails and no spread is given. A reaction's rate is how fast an unreacted site is converted for good, if that were its only reaction. A product can fall back until its by-product leaves, or until a further step uses it up, which is assumed to take a second. Only the time that a site spends unreacted is counted, so a rate can exceed that step's. The rate includes the wait for a molecule, so it can't exceed the collisions, and methods that all reach that limit may still differ on the barrier. Tunnelling, other conformers and a weakly bound molecule's free gliding are left out, so the spread isn't the whole error. These are single steps on an ideal face, and not rates of growth.", "celsius": [150, 250, 350, 450], "gas_pressure_Pa": 10, "log10_collisions_with_a_site_per_second": [5.3, 5.2, 5.2, 5.1], "the_whole_molecule": {"vibrations": "calculated", "entropy_of_adsorption_J_per_mol_K_at_250_C_and_1_bar": -74, "desorption": {"log10_prefactor_per_second_at_250_C": 12.8, "arrhenius_activation_energy_eV_at_250_C": {"r²SCAN+rVV10": 0.0, "rev-vdW-DF2": 0.01, "optB88-vdW": 0.04, "HSE06-D3(BJ)": 0.03, "ωB97M-V": 0.03}, "log10_rate_constant_per_second": {"r²SCAN+rVV10": [12.8, 12.8, 12.8, 12.8], "rev-vdW-DF2": [12.7, 12.8, 12.8, 12.7], "optB88-vdW": [12.3, 12.4, 12.5, 12.5], "HSE06-D3(BJ)": [12.5, 12.5, 12.6, 12.6], "ωB97M-V": [12.5, 12.6, 12.6, 12.6], "spread": [0.5, 0.4, 0.3, 0.3]}}, "log10_share_of_sites_taken_if_it_did_not_react": {"r²SCAN+rVV10": [-7.5, -7.6, -7.6, -7.6], "rev-vdW-DF2": [-7.5, -7.5, -7.6, -7.6], "optB88-vdW": [-7.0, -7.2, -7.3, -7.4], "HSE06-D3(BJ)": [-7.2, -7.3, -7.4, -7.5], "ωB97M-V": [-7.2, -7.4, -7.4, -7.5], "spread": [0.5, 0.4, 0.3, 0.2]}}, "reactions": [{"equation": "Mo(CO)₅* + H₂ → Mo(CO)₅(H₂), which leaves the face", "vibrations": "calculated", "over_its_transition_state_from_the_bound_molecule": {"log10_prefactor_per_second_at_250_C": 11.7, "arrhenius_activation_energy_eV_at_250_C": {"r²SCAN+rVV10": 0.98, "rev-vdW-DF2": 1.01, "optB88-vdW": 1.03, "HSE06-D3(BJ)": 1.02, "ωB97M-V": 0.99}, "log10_rate_constant_per_second": {"r²SCAN+rVV10": [0.0, 2.2, 3.7, 4.8], "rev-vdW-DF2": [-0.3, 2.0, 3.5, 4.7], "optB88-vdW": [-0.6, 1.7, 3.3, 4.5], "HSE06-D3(BJ)": [-0.5, 1.9, 3.4, 4.6], "ωB97M-V": [-0.1, 2.1, 3.6, 4.8], "spread": [0.6, 0.5, 0.4, 0.3]}}, "log10_reverse_rate_constant_per_second": {"r²SCAN+rVV10": [8.6, 9.4, 10.0, 10.5], "rev-vdW-DF2": [8.4, 9.3, 9.9, 10.3], "optB88-vdW": [8.8, 9.6, 10.1, 10.6], "HSE06-D3(BJ)": [8.4, 9.3, 9.9, 10.3], "ωB97M-V": [7.5, 8.5, 9.3, 9.8], "spread": [1.3, 1.1, 0.8, 0.8]}, "desorption_of_its_by_product": {"log10_prefactor_per_second_at_250_C": 18.3, "arrhenius_activation_energy_eV_at_250_C": {"r²SCAN+rVV10": 0.55, "optB88-vdW": 0.65, "HSE06-D3(BJ)": 0.67, "ωB97M-V": 0.56}, "log10_rate_constant_per_second": {"r²SCAN+rVV10": [11.6, 12.9, "at once", "at once"], "rev-vdW-DF2": [12.6, "at once", "at once", "at once"], "optB88-vdW": [10.5, 12.0, 13.0, "at once"], "HSE06-D3(BJ)": [10.3, 11.8, 12.8, "at once"], "ωB97M-V": [11.6, 12.9, "at once", "at once"], "spread": [2.3, null, null, null]}}, "log10_chance_that_a_colliding_molecule_reacts_before_it_leaves": {"r²SCAN+rVV10": [-12.8, -10.6, -9.1, -7.9], "rev-vdW-DF2": [-13.0, -10.8, -9.2, -8.1], "optB88-vdW": [-12.9, -10.7, -9.1, -8.0], "HSE06-D3(BJ)": [-12.9, -10.7, -9.2, -8.0], "ωB97M-V": [-12.6, -10.5, -9.0, -7.9], "spread": [0.4, 0.3, 0.2, 0.2]}, "log10_rate_per_site_per_second_if_it_were_the_only_reaction": {"r²SCAN+rVV10": [-7.5, -5.4, -3.9, -2.8], "rev-vdW-DF2": [-7.8, -5.6, -4.0, -2.9], "optB88-vdW": [-7.7, -5.5, -4.0, -2.9], "HSE06-D3(BJ)": [-7.7, -5.5, -4.0, -2.9], "ωB97M-V": [-7.4, -5.3, -3.8, -2.7], "spread": [0.4, 0.3, 0.2, 0.2]}}, {"equation": "Mo(CO)₅* + H₂ → Mo(CO)₄(H₂)* + CO", "vibrations": "calculated", "over_its_transition_state_from_the_bound_molecule": {"log10_prefactor_per_second_at_250_C": 13.9, "log10_rate_constant_per_second": {"r²SCAN+rVV10": [-2.9, 0.3, 2.5, 4.1], "rev-vdW-DF2": [-3.6, -0.3, 2.0, 3.6], "optB88-vdW": [-3.2, 0.1, 2.3, 3.9], "HSE06-D3(BJ)": [-2.4, 0.7, 2.8, 4.3], "ωB97M-V": [-0.7, 2.0, 3.9, 5.3], "spread": [2.9, 2.3, 1.9, 1.7]}}, "log10_rate_per_site_per_second_if_it_were_the_only_reaction": {"r²SCAN+rVV10": [-10.4, -7.3, -5.1, -3.6], "rev-vdW-DF2": [-11.0, -7.8, -5.6, -4.0], "optB88-vdW": [-10.2, -7.1, -5.0, -3.5], "HSE06-D3(BJ)": [-9.6, -6.6, -4.6, -3.1], "ωB97M-V": [-8.0, -5.3, -3.5, -2.2], "spread": [3.0, 2.5, 2.1, 1.8]}}]}, "notes_on_the_results": {"doubts": ["The fragment is taken as given. By r²SCAN+rVV10 at 250 °C and 10 Pa it forms at 10^-6.2 s⁻¹ for each site.", "D3's coefficients for Mo switch near these structures, by a step of about 0.08 eV for each such atom, so HSE06-D3(BJ)'s values are less sure."]}, "run_times": ["r²SCAN+rVV10 relaxation, with the learned potential PET-MAD choosing the steps, 10 runs (105 to 118 atoms): 69 to 144 s each on 16 vCPUs (AMD EPYC, Intel Xeon).", "r²SCAN+rVV10 single point, with a search for lower electronic states, 16 runs (105 to 118 atoms): 53 to 161 s each on 16 vCPUs (AMD EPYC, Intel Xeon).", "r²SCAN+rVV10 relaxation of a molecule in the DFT code, with the learned potential PET-MAD choosing the steps, 3 runs (2 to 13 atoms): 13 to 245 s each on 8 vCPUs (AMD EPYC, Intel Xeon).", "r²SCAN+rVV10 single point of a molecule in the DFT code, with a search for lower electronic states, 3 runs (2 to 13 atoms): 16 to 35 s each on 8 vCPUs (AMD EPYC).", "search for the step's paths with the learned potential PET-MAD and D3(BJ) (118 atoms): 7,236 s on 16 vCPUs (AMD EPYC).", "first guesses at the step's saddles with the learned potential PET-MAD and D3(BJ), 2 runs (118 atoms): 411 to 690 s each on 16 vCPUs (AMD EPYC).", "searches for saddles and their ends with a learned potential, and not DFT, 6 runs (118 atoms): 21 to 336 s each on one shared H100.", "turning groups about their bonds, with no energies, 2 runs: 2 to 3 s each on 4 vCPUs (AMD EPYC).", "checks of the proposed structures with the learned potential PET-MAD and D3(BJ), 2 runs (118 atoms): 141 to 440 s each on 8 vCPUs (AMD EPYC).", "search for the step's paths with the learned potential PET-MAD and D3(BJ) (118 atoms): 5,011 s on 32 vCPUs (AMD EPYC).", "r²SCAN+rVV10 search for saddles and their ends in the DFT code, with the learned potential PET-MAD choosing the steps (118 atoms): 893 s on 16 vCPUs (AMD EPYC).", "anneals by molecular dynamics, and relaxations with a learned potential, and not DFT, 2 runs (105 to 116 atoms): 50 to 57 s each on one shared H100.", "rev-vdW-DF2 single point of a molecule in the DFT code, with a search for lower electronic states, 3 runs (2 to 13 atoms): 10 to 23 s each on 8 vCPUs (AMD EPYC).", "optB88-vdW single point of a molecule in the DFT code, with a search for lower electronic states, 3 runs (2 to 13 atoms): 10 to 22 s each on 8 vCPUs (AMD EPYC).", "HSE06-D3(BJ) single point of a molecule in the DFT code, with a search for lower electronic states, 2 runs (2 atoms): 9 to 11 s each on 8 vCPUs (AMD EPYC).", "ωB97M-V single point of a molecule in the DFT code, with a search for lower electronic states, 2 runs (2 atoms): 25 to 27 s each on 8 vCPUs (AMD EPYC).", "rev-vdW-DF2 single point, with a search for lower electronic states (116 atoms): 41 s on 16 vCPUs (AMD EPYC).", "optB88-vdW single point, with a search for lower electronic states (116 atoms): 68 s on 16 vCPUs (AMD EPYC).", "HSE06-D3(BJ) single point, with a search for lower electronic states (116 atoms): 120 s on 16 vCPUs (AMD EPYC).", "ωB97M-V single point, with a search for lower electronic states (116 atoms): 527 s on 16 vCPUs (AMD EPYC).", "rev-vdW-DF2 single points on 4 structures in the DFT code, with a search for lower electronic states, 2 runs (118 atoms): 264 to 319 s each on 16 vCPUs (AMD EPYC, Intel Xeon).", "optB88-vdW single points on 4 structures in the DFT code, with a search for lower electronic states, 2 runs (118 atoms): 154 to 438 s each on 16 vCPUs (AMD EPYC, Intel Xeon).", "HSE06-D3(BJ) single points on 4 structures in the DFT code, with a search for lower electronic states, 2 runs (118 atoms): 609 to 2,182 s each on 16 vCPUs (AMD EPYC, Intel Xeon).", "ωB97M-V single points on 4 structures in the DFT code, with a search for lower electronic states, 2 runs (118 atoms): 1,793 to 2,414 s each on 16 vCPUs (AMD EPYC).", "r²SCAN+rVV10 search for saddles and their ends in the DFT code, with the learned potential PET-MAD choosing the steps (118 atoms): 1,265 s on 32 vCPUs (Intel Xeon).", "HSE06-D3(BJ) single point of a molecule in the DFT code, with a search for lower electronic states (13 atoms): 34 s on 16 vCPUs (AMD EPYC).", "ωB97M-V single point of a molecule in the DFT code, with a search for lower electronic states (13 atoms): 98 s on 16 vCPUs (AMD EPYC).", "r²SCAN+rVV10 force constants by finite differences in the DFT code, 15 runs (105 to 118 atoms): 99 to 1,136 s each on 16 vCPUs (AMD EPYC, Intel Xeon).", "r²SCAN+rVV10 force constants by finite differences in the DFT code, 3 runs (2 to 13 atoms): 25 to 1,286 s each on 8 vCPUs (AMD EPYC, Intel Xeon)."]}